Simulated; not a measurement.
{"formula": "Pt12In3Sb", "space_group": "P4/mmm", "property": "orbital make-up of the electronic states", "method": {"name": "r²SCAN, with Löwdin's projections of the states", "program": "our DFT code", "known_error": "In our tests on 61 crystals, our DFT code and VASP agreed within 0.05 eV on a centre and 1 point on a share nine times in ten, but another choice of orbitals often changes a share by 10 to 60% of itself, and typically moves a centre by 0.1 eV, or by 0.3 for an early metal's d and 0.7 for a metal's p."}, "notes": ["Our DFT code projects the states on free atoms' orbitals, made orthogonal by Löwdin's method, and our own script averages over energy, so counts and shares are approximate.", "A shell's centre is the mean energy of the middle 80% of its filled states, over all its element's atoms, and its marks are the means around their 10% and 90% points. Its count includes its share of the bonds, so a formally empty shell has one too.", "Energies are from the Fermi level, and states are counted down to −12 eV, or −17 for In 5s, In 5p, Sb 5s and Sb 5p. A shell may have gaps between its marks, so its centre is a mean and needn't be a level. Weight in a distant band can pull a mark far out, and the centre too.", "Densities of states are of both spins, and are converged to about 5%, except beside narrow peaks and in dips. Those at the Fermi level are averaged over about 0.1 eV, so beside a steep edge they take in its tail.", "The rest of the states lies in shells that aren't named, such as most elements' outer s, or in no orbital, as between the atoms. Most metals' empty p shells aren't projected on, so their neighbours' counts and shares take in part of that weight.", "These states are calculated without spin–orbit coupling, which would split In 5p, Pt 5d and Sb 5p."], "structure": {"cell": {"a": 4.018, "c": 16.108}, "sites": [["Pt", "1a", 0, 0, 0], ["Pt", "1b", 0, 0, 0.5], ["Pt", "2g", 0, 0, 0.2499], ["Pt", "4i", 0, 0.5, 0.1241], ["Pt", "4i", 0, 0.5, 0.3741], ["In", "1c", 0.5, 0.5, 0], ["In", "2h", 0.5, 0.5, 0.2464], ["Sb", "1d", 0.5, 0.5, 0.5]], "relaxed_in": "r²SCAN", "starting_structure": "a calculated one from the Alexandria database"}, "values": {"filled_shells": {"Pt 5d": {"electrons_per_atom": 9.0, "centre_eV": -3.22, "lower_mark_eV": -5.6, "upper_mark_eV": -1.0}, "In 5s": {"electrons_per_atom": 1.2, "centre_eV": -6.32, "lower_mark_eV": -9.1, "upper_mark_eV": -0.6}, "In 5p": {"electrons_per_atom": 2.0, "centre_eV": -4.76, "lower_mark_eV": -7.7, "upper_mark_eV": -1.7}, "Sb 5s": {"electrons_per_atom": 1.7, "centre_eV": -10.15, "lower_mark_eV": -12.4, "upper_mark_eV": -1.5}, "Sb 5p": {"electrons_per_atom": 2.9, "centre_eV": -5.92, "lower_mark_eV": -8.0, "upper_mark_eV": -2.3}}, "states_at_the_fermi_level_per_eV_per_atom": 0.55, "mean_states_per_eV_per_atom_in_ranges_from_the_fermi_level": {"−1.5 to 0 eV": 0.86, "−0.3 to 0 eV": 0.7, "0 to 0.3 eV": 0.42, "0 to 1.5 eV": 0.36}, "shares_at_the_fermi_level_percent": {"Pt 5d": 89, "In 5s": 4, "In 5p": 2, "Sb 5p": 1, "the rest": 4}, "states_at_the_fermi_level_per_eV_per_atom_of_its_element": {"Pt 5d": 0.65, "In 5s": 0.12, "In 5p": 0.057, "Sb 5s": 0.008, "Sb 5p": 0.061}}, "ground_state": {"method": "r²SCAN", "program": "our DFT code", "energy_above_hull_meV_per_atom": 12, "magnetic_order": "none"}, "notes_on_the_results": {"notes": ["Within 1.5 eV of the Fermi level the density of states, per eV and atom and averaged over about 0.1 eV, is highest (1.61) at the lower end of that range. Within 1.5 eV of the Fermi level it is lowest (0.17) at +0.50 eV."]}, "run_times": {"this_property": ["Our DFT code, r²SCAN single point with density of states (16 atoms, 243 k-points, 1,024-point k-mesh for the density of states): 33 s on 16 vCPUs (AMD EPYC)."]}}